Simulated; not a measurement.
{"formula": "BaPtSbO6", "space_group": "P312", "property": "Mössbauer parameters", "of": {"nucleus": "121Sb"}, "method": {"name": "r²SCAN", "program": "dft", "known_error": "In our tests its isomer shifts missed 16 measured ones by 0.5 mm/s on average, and its quadrupole couplings missed 83 measured ones of various elements, three of them Sb's, by 10% in the median."}, "notes": ["The parameters are for atoms at rest. Velocities are for the γ ray of 37.13 keV. The coupling is eQVzz, for the ground level's tabulated quadrupole moment Q of −543 mb (Stone, IAEA, INDC(NDS)-0833, 2021).", "The hyperfine field rests on the calculated magnetic order, leaves out its orbital and dipolar parts, and isn't given as a value. At Sb in Pd₂MnSb it was 15% too large (Phys. Rev. C 13, OSTI 7362589).", "The isomer shift is against InSb, from the density at the nucleus by a straight line that is fitted to the measured shifts of 16 sites. In our tests that line put InSb itself at +0.47 mm/s, and not at zero. How well it ranks similar crystals hasn't been tested.", "Spin–orbit coupling is left out, which can move the gradients at and beside Pt and Sb. In our tests it moved some heavy elements' by next to nothing, and Bi's in Bi₂Se₃ by over half.", "The gradients are those of the magnetic state, whose order, uneven filling of the orbitals or slight distortion can give a site a gradient or an asymmetry that the structure's symmetry forbids.", "The remaining notes are on the crystal's structure and ground state.", "Without a U, r²SCAN can turn an insulating oxide or halide with moments into a metal.", "The magnetic orders were compared without spin–orbit coupling, which is strong on Pt, and can change which is lowest.", "r²SCAN can give a metal moments that are too large, or that the real one lacks, and can choose the wrong order."], "caution": "The crystal's structure or ground state is in some doubt; see the notes after the results.", "values": {"sites": {"Sb": {"isomer_shift_mm_per_s": 6.76, "quadrupole_coupling_mm_per_s": -4.0, "Vzz_1e21_V_per_m2": 9.13, "asymmetry": 0.25, "Vzz_axis": "at 72° to its shortest bond (to O)", "contact_hyperfine_field_T": null}}}, "structure": {"cell": {"a": 5.289, "c": 5.819}, "sites": [["Ba", "1a", 0, 0, 0], ["Pt", "1d", "1/3", "2/3", 0.5], ["Sb", "1f", "2/3", "1/3", 0.5], ["O", "6l", 0.0025, 0.3797, 0.3097]], "relaxed_in": "r²SCAN", "starting_structure": "a calculated one from the Alexandria database"}, "ground_state": {"method": "r²SCAN", "program": "dft", "energy_above_hull_meV_per_atom": 52, "magnetic_order": "ferromagnetic", "kind_of_order_is_decided_in_this_method": false}, "notes_on_the_results": {"notes": ["At Sb the calculation gives a contact hyperfine field of −4.0 T, counted as positive along the crystal's net spin moment.", "By Löwdin's projections, Sb's valence shell holds 1.04 s and 1.76 p electrons, of which the p orbital along the axis of Vzz holds 0.57 electrons, and the two across it 0.59 each on average. These counts move charge from anions to cations, so they compare only between sites with like neighbours, and to about 0.03 electron. In our tests an imbalance of under 0.2 electron followed the gradient poorly. In a few test crystals an s electron was worth about −19 mm/s of shift, and a p electron +1.", "The remaining notes are on the crystal's structure and ground state.", "The magnetic order is undecided, since the lowest states are too close to rank with confidence.", "A distortion to a lower symmetry strains the crystal by up to 1.5% and shifts atoms by up to 0.04 Å, which is averaged out in the structure that is given."]}, "run_times": {"this_property": ["r²SCAN single point with electric field gradients, 2 runs (9 atoms, spin-polarised): 79 s (1,440 k-points) and 2.8 min (2,800 k-points) on 16 vCPUs (AMD EPYC).", "r²SCAN single point (9 atoms, 700 k-points, spin-polarised): 63 s on 16 vCPUs (AMD EPYC).", "Together these used 83 vCPU-minutes."]}}